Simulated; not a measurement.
{"material": "amorphous SiO₂/largely crystalline HfO₂ with an oxide layer of 75% P and 25% La", "family": "dipole layers between amorphous silica and largely crystalline hafnia", "design": {"dopant": "La", "codopant": "P", "share": 75}, "added_cations_1e14_per_cm2": {"La": 1.81, "P": 5.44}, "method": "Learned potentials made this structure. NEP89 quenched the two films, and PET-MAD relaxed them, and then, with every mass set to 25 u, melted the middle of the stack at 5000 K, held it at 3200 K for 4.5 ps, cooled it to 1400 K in 9 ps and then to 100 K, and relaxed it. r²SCAN at 500 eV (PAW, Γ point, dipole correction) then relaxed it for up to 12 steps, towards 0.12 eV/Å. Atoms tagged 0 stayed where the potentials put them, and those tagged 2 moved as one body. The undoped stacks' and crystalline oxides' values were calculated beforehand in the DFT code, with the same PAW files. A threshold shift is the vacuum step of a blank, which is the same stack with a layer of HfO₂, less this stack's. In trials with P alone, no chain of bonds joined the silica to the hafnia in 3 of 16 cells. The shift of such a cell is that of two separate faces with the oxide between them, and not of a bonded gate stack.", "check_against_measurements": "This method missed its check: for six elements, differences between mean shifts were 0.32 V off, where 0.25 was allowed and predicting no change gives 0.44. That supports a large change's direction, and not its size. The other quantities are unchecked. No measured shift was compared for P.", "limits": "There is no silicon channel, gate metal or fixed charge, and the layer was put at the interface by hand. The potentials have no explicit long-range electrostatics. PET-MAD's energies favour large dipoles more than r²SCAN's do, so it probably exaggerates differences between layers. The slab's free faces can set its gap. The melt's height is fixed by an assumed volume for each oxide, which the added thickness mostly repeats.", "note": "This is one small glass. Its step scatters from glass to glass by 0.6 to 1.2 V, depending on the layer, so only the mean of many is a prediction. A state's shares are as the DFT code divides it among the atoms, and another division would give other shares.", "zero_of_the_shifts": "The blank only adds HfO₂ to HfO₂, which should shift nothing, yet its vacuum step lies 0.26 ± 0.05 V from that of the stack with no layer, for an unknown cause. So the zero of these shifts is unsure by about that much, and those from the blank were mostly more negative than the measured ones.", "threshold_shift_of_all_cells_V": {"mean": -0.51, "standard_error": 0.103, "cells": 127, "mean_from_the_stack_with_no_layer": -0.246}, "r2SCAN": {"vacuum_step_hafnia_less_silica_eV": -2.576, "slab_gap_eV": 3.517, "highest_filled_state_shares": {"Si": 0.03, "O": 0.94, "Hf": 0.0, "P": 0.0, "La": 0.02}, "lowest_empty_state_shares": {"Si": 0.0, "O": 0.4, "Hf": 0.6, "P": 0.0, "La": 0.0}, "threshold_shift_V": 1.158, "largest_force_left_eV_per_angstrom": 0.097, "dopants": {"La": {"effective_coordination_number": 3.75, "oxygen_bond_angstrom": 2.318, "share_of_its_oxygens_on_Si": 0.33, "share_of_its_oxygens_on_Hf": 0.22}, "P": {"effective_coordination_number": 3.81, "oxygen_bond_angstrom": 1.535, "share_of_its_oxygens_on_Si": 0.05, "share_of_its_oxygens_on_Hf": 0.64}}, "Si_O_Si_bridges": 46, "oxygens_on_one_Si": 4, "O_O_bonds": 0}, "structure_from_the_learned_potentials": {"cell_angstrom": [10.5, 10.5, 30.0], "elements": "Si O O Si Si Si Si O O Si Si O Si O O O O O O Si O O Si O O O O Si O Si O Si O O O O O O Si O O O Si O Si O Si Si O Si O Si Si O O Si O O O O O O O Si O Si O O O O O O O O O Hf Hf Hf O O O Hf O Hf O Hf O Hf Hf Hf O O O Hf O O Hf Hf O O Hf Hf O O O Hf O O Hf O O Hf O O O O O Hf Hf O O Hf O O Hf O O Hf Hf O O O O O O O O O O O Hf O O O O P O P O O O O O La O O P La O O O O O P O O P O P O", "tags": "00011000001101010111011001100101111101110100111110001101111001001010101012121222221222212211211211212121112211121121212211221222211121121121112211111111111111111111111111", "positions_angstrom": [[0.76, 0.581, 5.83], [4.452, 4.374, 7.996], [8.65, 3.185, 6.719], [3.436, 3.632, 12.08], [9.579, 4.796, 10.457], [4.683, 7.5, 6.529], [5.706, 1.906, 5.922], [0.191, 9.733, 6.536], [2.17, 0.05, 5.177], [8.631, 1.666, 6.13], [5.916, 6.856, 10.404], [4.306, 6.869, 10.184], [9.533, 9.768, 7.679], [10.054, 4.198, 13.456], [4.379, 6.017, 5.916], [0.562, 4.532, 11.074], [1.183, 1.844, 6.755], [1.766, 0.152, 10.772], [8.542, 3.906, 11.338], [7.658, 9.232, 13.281], [5.341, 3.475, 5.658], [5.789, 10.334, 9.432], [5.863, 5.077, 12.996], [3.704, 10.429, 7.432], [3.813, 7.754, 7.885], [4.33, 10.304, 11.561], [9.298, 6.406, 10.69], [9.352, 4.511, 7.323], [2.787, 3.875, 6.019], [0.757, 4.951, 12.65], [4.206, 8.718, 5.539], [8.537, 3.736, 12.98], [10.361, 9.883, 9.067], [7.35, 4.723, 13.548], [8.193, 2.316, 13.577], [8.396, 10.117, 14.361], [7.197, 1.58, 5.379], [6.174, 8.306, 11.014], [3.16, 4.414, 9.047], [6.154, 5.753, 11.536], [8.646, 0.603, 7.372], [3.59, 4.151, 10.556], [1.56, 3.396, 6.966], [2.054, 3.38, 8.512], [3.091, 7.232, 9.197], [2.309, 4.493, 12.93], [9.817, 7.412, 11.882], [3.206, 0.847, 10.991], [2.018, 8.324, 9.652], [7.62, 7.162, 7.678], [9.89, 1.242, 5.137], [4.726, 0.668, 8.462], [5.808, 9.86, 11.028], [3.003, 2.071, 12.021], [8.622, 8.436, 7.675], [0.933, 9.403, 10.182], [6.91, 6.714, 9.107], [3.775, 1.393, 9.561], [4.913, 3.743, 12.736], [9.582, 4.357, 8.919], [0.354, 4.46, 6.687], [0.07, 8.726, 11.345], [4.675, 0.869, 5.202], [4.265, 4.461, 6.371], [8.538, 8.0, 12.687], [3.661, 10.243, 5.807], [2.364, 5.831, 8.908], [8.454, 5.859, 7.094], [0.415, 6.553, 12.73], [5.608, 1.663, 7.539], [6.935, 10.259, 12.165], [6.298, 7.531, 6.791], [2.465, 1.421, 20.976], [6.606, 1.568, 24.861], [2.831, 0.178, 16.535], [5.168, 1.567, 23.335], [6.232, 1.47, 19.408], [10.424, 5.062, 23.331], [6.28, 10.316, 23.048], [9.051, 5.061, 24.799], [3.755, 6.822, 22.856], [10.418, 1.566, 23.332], [7.573, 5.151, 21.007], [5.166, 8.568, 23.341], [3.753, 10.32, 22.853], [7.754, 10.315, 24.433], [9.013, 3.307, 22.848], [3.704, 6.922, 20.751], [7.756, 6.815, 24.434], [7.757, 3.312, 24.431], [4.978, 10.335, 19.202], [1.886, 3.282, 19.42], [3.795, 8.572, 24.813], [1.07, 5.08, 19.661], [7.57, 8.345, 20.386], [9.006, 6.817, 22.849], [3.708, 10.242, 20.763], [8.598, 10.099, 20.57], [1.354, 8.567, 24.86], [2.464, 5.05, 21.112], [2.504, 6.817, 24.438], [8.656, 3.303, 20.746], [6.289, 3.315, 23.04], [10.235, 1.89, 21.055], [2.319, 10.274, 19.017], [3.434, 3.271, 20.809], [1.04, 3.314, 23.04], [6.612, 5.063, 24.861], [0.997, 1.422, 19.562], [7.392, 10.41, 18.873], [5.261, 6.954, 19.27], [2.505, 3.314, 24.434], [7.146, 3.304, 19.382], [2.389, 8.679, 20.993], [1.033, 6.816, 23.047], [4.864, 8.58, 21.29], [1.031, 10.318, 23.047], [8.709, 6.802, 20.82], [2.501, 10.318, 24.437], [9.047, 8.567, 24.804], [7.907, 5.987, 18.576], [5.994, 8.766, 18.268], [3.796, 1.567, 24.81], [3.762, 3.313, 22.852], [6.144, 5.096, 19.451], [6.281, 6.818, 23.05], [1.36, 5.064, 24.86], [10.418, 8.567, 23.333], [5.173, 5.064, 23.337], [2.104, 6.813, 19.453], [7.712, 1.428, 20.901], [10.096, 8.421, 21.191], [9.003, 10.317, 22.846], [4.917, 5.038, 21.111], [4.983, 1.633, 21.116], [6.607, 8.566, 24.863], [3.6, 3.626, 16.599], [8.491, 2.32, 17.108], [1.354, 1.57, 24.862], [9.765, 3.7, 18.863], [0.997, 8.571, 19.547], [1.221, 5.362, 17.615], [3.8, 5.066, 24.805], [9.047, 1.562, 24.806], [5.96, 9.79, 16.292], [8.842, 6.961, 17.858], [9.962, 7.059, 18.995], [4.803, 3.416, 17.451], [4.114, 8.383, 15.025], [1.149, 5.728, 15.194], [5.657, 4.715, 17.392], [5.863, 7.428, 16.478], [5.622, 2.12, 17.323], [3.745, 6.127, 15.815], [0.423, 1.91, 17.621], [1.409, 8.674, 17.485], [9.798, 2.908, 17.495], [7.325, 1.293, 15.309], [3.848, 8.618, 17.796], [4.552, 3.412, 19.059], [10.139, 3.96, 16.328], [5.022, 5.883, 14.089], [8.171, 8.242, 17.54], [0.364, 5.364, 16.385], [9.588, 6.347, 16.61], [6.421, 8.489, 14.131], [2.676, 9.58, 17.478], [10.234, 10.256, 19.433], [5.556, 8.547, 15.424], [10.129, 5.082, 21.1]]}, "structure_after_r2SCAN": {"cell_angstrom": [10.5, 10.5, 30.0], "elements": "Si O O Si Si Si Si O O Si Si O Si O O O O O O Si O O Si O O O O Si O Si O Si O O O O O O Si O O O Si O Si O Si Si O Si O Si Si O O Si O O O O O O O Si O Si O O O O O O O O O Hf Hf Hf O O O Hf O Hf O Hf O Hf Hf Hf O O O Hf O O Hf Hf O O Hf Hf O O O Hf O O Hf O O Hf O O O O O Hf Hf O O Hf O O Hf O O Hf Hf O O O O O O O O O O O Hf O O O O P O P O O O O O La O O P La O O O O O P O O P O P O", "tags": "00011000001101010111011001100101111101110100111110001101111001001010101012121222221222212211211211212121112211121121212211221222211121121121112211111111111111111111111111", "positions_angstrom": [[0.76, 0.581, 5.83], [4.452, 4.374, 7.996], [8.65, 3.185, 6.719], [3.504, 3.664, 12.069], [9.655, 4.844, 10.428], [4.683, 7.5, 6.529], [5.706, 1.906, 5.922], [0.191, 9.733, 6.536], [2.17, 0.05, 5.177], [8.631, 1.666, 6.13], [5.934, 6.883, 10.396], [4.325, 6.872, 10.188], [9.533, 9.768, 7.679], [10.139, 4.368, 13.454], [4.379, 6.017, 5.916], [0.634, 4.551, 11.041], [1.183, 1.844, 6.755], [1.855, 0.173, 10.764], [8.62, 3.991, 11.338], [7.829, 9.323, 13.124], [5.341, 3.475, 5.658], [5.79, 10.286, 9.381], [5.959, 5.12, 12.93], [3.704, 10.429, 7.432], [3.813, 7.754, 7.885], [4.446, 10.381, 11.586], [9.415, 6.462, 10.611], [9.352, 4.511, 7.323], [2.787, 3.875, 6.019], [0.857, 5.03, 12.588], [4.206, 8.718, 5.539], [8.655, 3.833, 12.963], [10.396, 9.911, 9.048], [7.41, 4.727, 13.546], [8.432, 2.38, 13.54], [8.657, 10.149, 14.191], [7.197, 1.58, 5.379], [6.151, 8.312, 11.07], [3.166, 4.412, 9.043], [6.254, 5.73, 11.458], [8.646, 0.603, 7.372], [3.643, 4.157, 10.542], [1.56, 3.396, 6.966], [2.054, 3.38, 8.512], [3.104, 7.234, 9.203], [2.388, 4.549, 12.904], [9.907, 7.468, 11.809], [3.283, 0.882, 11.01], [2.04, 8.336, 9.662], [7.62, 7.162, 7.678], [9.89, 1.242, 5.137], [4.726, 0.668, 8.462], [5.882, 9.884, 10.984], [3.073, 2.106, 12.041], [8.622, 8.436, 7.675], [0.984, 9.458, 10.16], [6.934, 6.762, 9.114], [3.83, 1.428, 9.574], [4.967, 3.815, 12.749], [9.582, 4.357, 8.919], [0.354, 4.46, 6.687], [0.098, 8.831, 11.334], [4.675, 0.869, 5.202], [4.265, 4.461, 6.371], [8.597, 7.979, 12.619], [3.661, 10.243, 5.807], [2.372, 5.833, 8.929], [8.454, 5.859, 7.094], [0.555, 6.638, 12.62], [5.608, 1.663, 7.539], [7.131, 10.314, 11.977], [6.298, 7.531, 6.791], [2.957, 1.852, 20.861], [7.127, 1.992, 24.73], [3.369, 0.607, 16.404], [5.689, 1.991, 23.204], [6.748, 1.851, 19.272], [10.945, 5.486, 23.2], [6.802, 10.74, 22.918], [9.572, 5.485, 24.668], [4.276, 7.246, 22.725], [10.939, 1.99, 23.201], [8.073, 5.554, 20.915], [5.687, 8.992, 23.21], [4.274, 10.744, 22.722], [8.275, 10.739, 24.302], [9.534, 3.731, 22.717], [4.173, 7.348, 20.611], [8.277, 7.238, 24.303], [8.278, 3.736, 24.3], [5.426, 10.784, 19.052], [2.42, 3.706, 19.286], [4.316, 8.996, 24.682], [1.572, 5.474, 19.54], [8.06, 8.741, 20.41], [9.528, 7.241, 22.718], [4.192, 10.675, 20.624], [9.082, 10.485, 20.463], [1.875, 8.991, 24.729], [2.975, 5.481, 20.975], [3.025, 7.241, 24.307], [9.139, 3.704, 20.647], [6.81, 3.739, 22.909], [10.757, 2.32, 20.977], [2.769, 10.744, 18.89], [3.954, 3.689, 20.68], [1.561, 3.738, 22.909], [7.133, 5.487, 24.73], [1.482, 1.875, 19.449], [7.843, 10.738, 18.772], [5.714, 7.338, 19.142], [3.026, 3.738, 24.304], [7.635, 3.703, 19.297], [2.885, 9.101, 20.834], [1.554, 7.24, 22.916], [5.35, 9.007, 21.15], [1.552, 10.742, 22.916], [9.209, 7.204, 20.691], [3.022, 10.742, 24.306], [9.568, 8.991, 24.673], [8.412, 6.37, 18.528], [6.328, 9.137, 18.109], [4.318, 1.991, 24.679], [4.283, 3.737, 22.721], [6.637, 5.483, 19.343], [6.802, 7.242, 22.919], [1.881, 5.488, 24.73], [10.939, 8.991, 23.202], [5.694, 5.488, 23.206], [2.553, 7.223, 19.303], [8.226, 1.816, 20.771], [10.621, 8.827, 21.056], [9.524, 10.741, 22.716], [5.422, 5.444, 21.004], [5.495, 2.048, 20.99], [7.128, 8.99, 24.732], [4.121, 4.002, 16.51], [8.972, 2.521, 17.14], [1.875, 1.994, 24.731], [10.263, 3.995, 18.801], [1.472, 9.013, 19.396], [1.544, 5.75, 17.476], [4.321, 5.49, 24.674], [9.568, 1.985, 24.675], [6.222, 10.068, 16.146], [9.23, 7.386, 17.732], [10.378, 7.6, 18.799], [5.346, 3.81, 17.333], [4.285, 8.682, 14.998], [1.41, 6.01, 15.044], [6.231, 5.07, 17.279], [6.094, 7.718, 16.372], [6.128, 2.49, 17.225], [3.932, 6.39, 15.644], [0.97, 2.338, 17.455], [1.826, 9.176, 17.333], [10.249, 3.224, 17.416], [7.845, 1.342, 15.332], [4.227, 9.036, 17.777], [5.066, 3.832, 18.94], [10.389, 4.336, 16.274], [5.178, 6.076, 13.952], [8.448, 8.592, 17.381], [0.65, 5.72, 16.266], [9.929, 6.757, 16.466], [6.534, 8.721, 14.001], [3.118, 10.037, 17.352], [10.708, 10.707, 19.331], [5.749, 8.807, 15.317], [10.645, 5.507, 20.966]]}, "run_times": ["melt and quench of 2 cells with the learned potential PET-MAD, 64 runs (170 atoms): 2,454 to 5,757 s each on 4 vCPUs (AMD EPYC, Intel Xeon).", "r²SCAN relaxation, 128 runs (170 atoms): 108 to 1,222 s each on 16 vCPUs (AMD EPYC, Intel Xeon).", "HSE06 single point, 4 runs (170 atoms): 408 to 921 s each on 16 vCPUs (AMD EPYC, Intel Xeon)."]}